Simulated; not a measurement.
{"formula": "Hg2ReF6", "space_group": "P-31m", "property": "orbital make-up of the electronic states", "method": {"name": "r²SCAN+rVV10, with Löwdin's projections of the states", "program": "our DFT code", "known_error": "In our tests on 61 crystals, our DFT code and VASP agreed within 0.05 eV on a centre and 1 point on a share nine times in ten, but another choice of orbitals often changes a share by 10 to 60% of itself, and typically moves a centre by 0.1 eV, or by 0.3 for an early metal's d and 0.7 for a metal's p."}, "notes": ["Our DFT code projects the states on free atoms' orbitals, made orthogonal by Löwdin's method, and our own script averages over energy, so counts and shares are approximate.", "A shell's centre is the mean energy of the middle 80% of its filled states, over all its element's atoms, and its marks are the means around their 10% and 90% points. Its count includes its share of the bonds, so a formally empty shell has one too.", "What a shell has below the lowest energy that is counted, as in the 2s bands of N, O and F, is left out, so its count can be short.", "Energies are from the Fermi level, and states are counted down to −12 eV, or −17 for Hg 5d. A shell may have gaps between its marks, so its centre is a mean and needn't be a level. Weight in a distant band can pull a mark far out, and the centre too.", "Densities of states are of both spins, and are converged to about 5%, except beside narrow peaks and in dips. Those at the Fermi level are averaged over about 0.1 eV, so beside a steep edge they take in its tail.", "The rest of the states lies in shells that aren't named, such as most elements' outer s, or in no orbital, as between the atoms. Most metals' empty p shells aren't projected on, so their neighbours' counts and shares take in part of that weight.", "These states are calculated without spin–orbit coupling, which would split Hg 5d and Re 5d.", "The remaining notes are on the crystal's structure and ground state.", "Without a U, r²SCAN+rVV10 can turn an insulating oxide or halide with moments into a metal.", "The magnetic orders were compared without spin–orbit coupling, which is strong on Re, and can change which is lowest.", "r²SCAN+rVV10 can give a metal moments that are too large, or that the real one lacks, and can choose the wrong order."], "caution": "The crystal's structure or ground state is in some doubt; see the notes after the results.", "values": {"filled_shells": {"Hg 5d": {"electrons_per_atom": 10.0, "centre_eV": -6.17, "lower_mark_eV": -7.2, "upper_mark_eV": -5.2}, "Re 5d": {"electrons_per_atom": 3.9, "centre_eV": -5.5, "lower_mark_eV": -8.1, "upper_mark_eV": -0.1}, "F 2p": {"electrons_per_atom": 5.5, "centre_eV": -5.36, "lower_mark_eV": -7.6, "upper_mark_eV": -3.9}}, "states_at_the_fermi_level_per_eV_per_atom": 0.37, "mean_states_per_eV_per_atom_in_ranges_from_the_fermi_level": {"−1.5 to 0 eV": 0.21, "−0.3 to 0 eV": 0.66, "0 to 0.3 eV": 0.15, "0 to 1.5 eV": 0.2}, "shares_at_the_fermi_level_percent": {"Re 5d": 54, "F 2p": 33, "the rest": 12}, "states_at_the_fermi_level_per_eV_per_atom_of_its_element": {"Hg 5d": 0.008, "Re 5d": 1.82, "F 2p": 0.19}}, "structure": {"cell": {"a": 4.874, "c": 7.149}, "sites": [["Hg", "2c", "1/3", "2/3", 0], ["Re", "1b", 0, 0, 0.5], ["F", "6k", 0.3088, 0, 0.3431]], "relaxed_in": "r²SCAN+rVV10", "starting_structure": "a calculated one from the Alexandria database"}, "ground_state": {"method": "r²SCAN+rVV10", "program": "our DFT code", "energy_above_hull_meV_per_atom": 20, "magnetic_order": "antiferromagnetic", "kind_of_order_is_decided_in_this_method": false}, "notes_on_the_results": {"notes": ["Within 1.5 eV of the Fermi level the density of states, per eV and atom and averaged over about 0.1 eV, is highest (0.81) at −0.10 eV. It stays above half of that from −0.23 to −0.03 eV. Within 1.5 eV of the Fermi level it is lowest (0.042) at +0.75 eV.", "The remaining notes are on the crystal's structure and ground state.", "The crystal lies 20 meV per atom above another structure of this formula, one from our own calculations in space group C2/m.", "The magnetic order is undecided, since the lowest states are too close to rank with confidence.", "In its magnetic order, a distortion strains the crystal by up to 0.8% and shifts atoms by up to 0.08 Å, which is averaged out in the structure that is given."]}, "run_times": {"this_property": ["Our DFT code, r²SCAN+rVV10 single point with density of states (18 atoms, 200 k-points, 1,134-point k-mesh for the density of states, spin-polarised): 90 s on 16 vCPUs (Intel Xeon)."]}}